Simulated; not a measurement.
{"formula": "Cs3Tl2NpF9", "space_group": "P-3m1", "property": "a calculation that gave no result", "of": {"calculation": "relaxation and ground state"}, "method": {"name": "r²SCAN", "program": "dft"}, "structure": {"left_out_as_possibly_compressed": true, "relaxed_in": null, "starting_structure": "a calculated one from the Alexandria database"}, "notes_on_the_results": {"notes": ["The electrons settled in another state when the bands were calculated."]}, "run_times": {"relaxation_and_ground_state": ["The learned potential PET-OMat, first guess at the structure, which DFT may not use (15 atoms): 8 s on 4 vCPUs (Intel Xeon).", "r²SCAN single point, 8 runs (15 atoms): from 12 s (4×4×4 k-mesh, light settings) to 1.8 min (36 k-points, spin-polarised, light settings) on 4 vCPUs, summing to 6.1 min.", "r²SCAN single point, 15 runs (spin-polarised): from 14 s (30 atoms, 32 k-points, light settings) to 7.5 min (30 atoms, 64 k-points) on 16 vCPUs (Intel Xeon), summing to 22 min.", "r²SCAN relaxation, 3 runs (spin-polarised): from 90 s (15 atoms, 135 k-points, 5 steps) to 5.9 min (15 atoms, 36 k-points, 25 steps) on 16 vCPUs (Intel Xeon), summing to 10 min.", "r²SCAN single point with band energies, 5 runs (15 atoms, 36 k-points, bands at 62 k-points, spin-polarised): 23 to 73 s each on 16 vCPUs (Intel Xeon), summing to 3.4 min.", "Together these used 10 vCPU-hours."]}}